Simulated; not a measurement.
{"formula": "Zn3Sn2O7", "space_group": "Cmc2_1", "property": "second-order optical susceptibility", "method": {"name": "r²SCAN perturbation theory to third order, for the electrons at low frequency with the ions held", "program": "The DFT code, with our own scripts for the figures over directions", "known_error": "In our tests on 17 crystals with gaps over 1.5 eV in r²SCAN, a main entry was typically 15% from the one measured with infrared light and at worst 3 times it, in NaNO₂, and small entries were far rougher."}, "notes": ["The response has local fields but no excitons, and keeps r²SCAN's own gap, which is about 1.9 eV on its k-mesh, though a mesh can miss the band edges.", "d is half of χ⁽²⁾, in Voigt's notation with x, y and z along a, b and c. Symmetry, and Kleinman's at low frequency, gives the entries that aren't listed, and all change sign in the inverted crystal.", "A powder's d is Kurtz and Perry's root mean square over orientations, which ignores phase matching. The largest d is a size, without its sign.", "Miller's ratio is the powder's d over the cube of the mean linear susceptibility.", "r²SCAN can make the gap of an oxide of Zn far too narrow and the electrons' response too large, as in our tests it made ZnO's d₃₃ three times what Zu et al. (arXiv:2304.14532) measured.", "Where a cation has a lone pair, as Pb, Bi and Sn can, r²SCAN can greatly overstate the polar distortion, as it did in PbTiO₃ and Sn₂P₂S₆.", "The values leave out spin–orbit coupling.", "The remaining notes are on the crystal's structure and ground state.", "The gap of an oxide of Zn, Cd, In or tetravalent Sn in r²SCAN is often half the real one."], "caution": "Some of these results are doubtful; see the notes after them.", "values": {"powder_d_pm_per_V": 1.19, "largest_d_with_pump_and_harmonic_polarised_alike_pm_per_V": 2.06, "light_polarised_for_that_d": "along c", "d_pm_per_V": {"d33": -2.06, "d32": 1.16, "d31": 1.08}, "refractive_indices_for_light_polarised": {"along a": 2.096, "along b": 2.098, "along c": 2.115}, "miller_ratio_pm_per_V": 0.03}, "structure": {"cell": {"a": 18.785, "b": 5.327, "c": 5.312}, "sites": [["Zn", "4a", 0, 0.2465, 0], ["Zn", "8b", 0.2045, 0.2764, 0.0667], ["Sn", "8b", 0.1038, 0.2473, 0.5294], ["O", "4a", 0, 0.1204, 0.6242], ["O", "8b", 0.0745, 0.4185, 0.2014], ["O", "8b", 0.1358, 0.0826, 0.8558], ["O", "8b", 0.2056, 0.3692, 0.4386]], "relaxed_in": "r²SCAN", "starting_structure": "a calculated one from the Alexandria database"}, "ground_state": {"method": "r²SCAN", "program": "dft", "energy_above_hull_meV_per_atom": 55, "magnetic_order": "none"}, "notes_on_the_results": {"notes": ["A polar vibration, at 27 cm⁻¹, is too near zero to tell whether the crystal would distort."]}, "run_times": {"this_property": ["r²SCAN DFPT Raman tensors and χ⁽²⁾ with their ground state (24 atoms, 36 k-points, 243-point k-mesh for the density and further k-points of its own for the field's response): 10 min on 16 vCPUs (Intel Xeon)."]}}